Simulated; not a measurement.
{"molecule": "Fe(C4H6)", "what": "The cross section and rate for the ionisation of (butadiene)iron by electrons, with its polarisability, in the gas", "formula": "C4H6Fe", "ligands": {"C4H6": "butadiene"}, "about": "Each species is calculated as one molecule in vacuum, in its lowest form found. Molecules are chosen to fill series, and some have never been made.", "series": ["The ions of M(C4H6), in the gas", "The ions of FeL (L neutral), in the gas", "The ions of Fe(C4H6)(CO)ₙ, in the gas"], "method": {"structure": "The lowest form found of the neutral, a quintet, from starts that the learned potential OrbMol-v2 proposed. It was relaxed in ωB97X-D3(BJ), in PySCF.", "cross_section": "The binary-encounter-Bethe (BEB) model of Kim and Rudd (Phys. Rev. A 50, 3954), a formula with no fitted constant, on the binding and kinetic energies of Hartree–Fock orbitals from PySCF 2.15.1. Those are in def2-TZVP. The level with the largest share (90%) of the orbital that ωB97X-D3(BJ)'s ion lacks is moved to ωB97M-V's vertical ionisation energy, as is any that lies above that, and the others keep Hartree–Fock's energies, which are often too deep. The rates depend strongly on those levels, so they're rougher than the peak. It's the total over all the ions that a collision gives, but leaves out excitation followed by autoionisation. Orbitals of like energies are listed together. Atoms beyond Ne have that basis uncontracted, and SBKJC core potentials, after Huo and Kim (Chem. Phys. Lett. 319, 576). Ionisation from those cores is left out.", "on_G₀W₀'s_levels": "The same sum, on ωB97X-D3(BJ)'s orbitals in that basis, with their binding energies from PySCF's G₀W₀ (density-fitted, by analytic continuation), and with no level moved. Each estimates a band of the photoelectron spectrum, without spin–orbit coupling, though beyond about 20 eV a real band often breaks up into satellites. Levels that DFT puts deeper than 40 eV only keep DFT's energies, and are marked so. A level's make-up is Löwdin's, in the free atoms' orbitals. Each spin has levels of its own, which only roughly stand for the ion's multiplets.", "dipole_and_polarisability": "ωB97M-V without its VV10 term, in PySCF, with all electrons in x2c-TZVPPall and diffuse functions. The polarisability is the electronic part alone, from the dipole in small static fields."}, "checks_against_measurements": ["On 1 measured peak cross section of a transition metal's compound, BEB on Hartree–Fock's levels is off by 0.30 Å² (2.0%), but that is too few to judge. BEB on G₀W₀'s levels is off by 9.7%.", "The rates, and the cross sections away from the peak, aren't checked.", "On 23 measured first photoelectron bands of transition metals' compounds (mostly closed shells), G₀W₀ is off by a mean of 0.25 eV (2.6%) and at most 0.7 eV, which passes the limit of 5% that was set beforehand. Their deeper levels aren't checked.", "On 16 measured polarisabilities (of hydrides, halides, three metallocenes and OsO4), ωB97M-V is off by a mean of 0.31 Å³ (3.6%), which passes the limit of 6% that was set beforehand, as do its trends. It had no case like this one, so this counts as unchecked."], "doubts": ["Some of these results are doubtful; see the notes after them."], "vertical_ionisation_energy_eV": {"ωB97M-V": 6.73, "PBE0-D3(BJ)": 6.88, "r²SCAN-D4": 6.93, "B2GP-PLYP-D3(BJ)": 6.93, "CCSD(T)": 6.95}, "Hartree–Fock_orbitals_[binding_eV,kinetic_eV,electrons]": [[6.7, 19.4, 1, "moved to the ionisation energy"], [7.9, 34.9, 1], [8.3, 32.1, 1], [10.9, 33.8, 1], [12.0, 173.3, 1], [12.8, 26.8, 1], [13.3, 28.8, 1], [13.5, 40.9, 1], [13.9, 32.1, 1], [13.9, 39.9, 1], [14.2, 34.3, 1], [14.8, 46.3, 1], [15.4, 29.7, 1], [15.5, 97.6, 1], [16.1, 133.5, 1], [16.2, 31.3, 1], [17.6, 150.7, 1], [18.2, 168.3, 3], [18.4, 28.4, 1], [18.8, 84.8, 1], [19.6, 34.1, 1], [19.7, 58.0, 1], [23.3, 38.1, 1], [23.9, 37.1, 1], [26.5, 39.8, 2], [29.9, 39.0, 2], [67.1, 102.5, 1], [68.9, 102.8, 2], [80.1, 105.0, 2], [82.0, 106.1, 1], [109.8, 55.8, 1], [120.3, 56.8, 1], [305.5, 435.9, 8]], "BEB_cross_section_Å²": {"8 eV": 0.313, "10 eV": 1.16, "12 eV": 1.98, "15 eV": 3.32, "20 eV": 5.85, "30 eV": 9.5, "50 eV": 12.5, "70 eV": 13.0, "100 eV": 12.7, "200 eV": 10.2, "500 eV": 6.19, "1000 eV": 3.82}, "its_peak": {"eV": 72, "Å²": 13.0}, "BEB_rate_coefficient_for_Maxwellian_electrons_m³_per_s": {"kT = 2 eV": {"value": 1.2e-15, "with_the_methods'_highest_and_lowest_ionisation_energies": [1.1e-15, 1.2e-15]}, "kT = 3 eV": {"value": 5.9e-15, "with_the_methods'_highest_and_lowest_ionisation_energies": [5.6e-15, 5.9e-15]}, "kT = 5 eV": {"value": 2.6e-14, "with_the_methods'_highest_and_lowest_ionisation_energies": [2.5e-14, 2.6e-14]}, "kT = 10 eV": {"value": 1.1e-13, "with_the_methods'_highest_and_lowest_ionisation_energies": [1e-13, 1.1e-13]}}, "on_G₀W₀'s_levels": {"G₀W₀_levels_[binding_eV,kinetic_eV,electrons,make-up]": [[6.9, 32.8, 1, "55% C 2p, 37% Fe 4s"], [7.4, 74.9, 1, "52% C 2p, 37% Fe 3d"], [7.8, 166.2, 1, "92% Fe 3d"], [8.2, 58.5, 1, "78% C 2p"], [9.3, 40.5, 1, "84% C 2p"], [10.2, 183.2, 1, "95% Fe 3d"], [10.9, 158.6, 1, "75% Fe 3d"], [11.2, 113.2, 1, "45% Fe 3d, 38% C 2p"], [11.4, 107.6, 1, "48% Fe 3d, 41% C 2p"], [11.6, 151.6, 1, "72% Fe 3d"], [11.8, 29.6, 1, "78% C 2p"], [12.0, 93.3, 1, "42% C 2p, 40% Fe 3d"], [12.6, 33.5, 2, "68% C 2p, 28% H 1s"], [12.8, 62.8, 1, "65% C 2p, 20% Fe 3d"], [12.9, 94.0, 1, "41% Fe 3d, 34% C 2p"], [14.0, 30.9, 1, "65% C 2p, 31% H 1s"], [14.1, 62.1, 1, "52% C 2p, 23% Fe 3d"], [14.5, 31.5, 1, "75% C 2p, 20% H 1s"], [14.7, 41.2, 1, "68% C 2p"], [16.5, 28.7, 2, "66% C 2p, 24% H 1s"], [17.4, 35.4, 2, "38% C 2p, 34% H 1s"], [20.4, 37.5, 2, "39% C 2s, 32% C 2p"], [22.5, 40.0, 2, "56% C 2s, 20% H 1s"], [25.2, 39.6, 2, "68% C 2s"], [60.8, 102.5, 3, "99% Fe 3p", "DFT's"], [65.5, 104.0, 2, "100% Fe 3p", "DFT's"], [66.6, 104.9, 1, "100% Fe 3p", "DFT's"], [96.3, 55.6, 1, "98% Fe 3s", "DFT's"], [101.0, 56.3, 1, "98% Fe 3s", "DFT's"], [279.4, 435.5, 8, "99% C 1s", "DFT's"]], "BEB_cross_section_Å²": {"8 eV": 0.232, "10 eV": 0.933, "12 eV": 1.76, "15 eV": 3.48, "20 eV": 6.46, "30 eV": 10.7, "50 eV": 14.2, "70 eV": 15.0, "100 eV": 14.8, "200 eV": 12.1, "500 eV": 7.43, "1000 eV": 4.6}, "its_peak": {"eV": 77, "Å²": 15.1}, "BEB_rate_coefficient_for_Maxwellian_electrons_m³_per_s": {"kT = 2 eV": 1.1e-15, "kT = 3 eV": 5.7e-15, "kT = 5 eV": 2.7e-14, "kT = 10 eV": 1.2e-13}, "agreement": "Its first level, at 6.86 eV, is 2% above ωB97M-V's vertical ionisation energy. Its peak is 15% above that on Hartree–Fock's levels, and its rate at kT = 3 eV is 4% below theirs."}, "in_ωB97M-V": {"dipole_moment_D": 1.33, "mean_polarisability_Å³": 13.8}, "atoms_in_ωB97X-D3(BJ)_Å": "Fe 0.000 0.000 0.000; C 0.627 -1.854 -0.596; C 1.761 -1.410 0.192; C 2.253 -0.115 0.195; C 1.700 0.973 -0.589; H 0.266 -2.859 -0.409; H 0.630 -1.609 -1.662; H 2.085 -2.051 1.008; H 2.920 0.146 1.013; H 2.097 1.963 -0.398; H 1.541 0.792 -1.657", "notes_on_the_results": {"doubts": ["In ωB97M-V, Fe(C4H6)⁺ at the neutral's structure is a mixture of spins (⟨S²⟩ is 4.07, against 3.75 for a pure quartet), and no energy is corrected for that."]}, "run_times": ["ωB97X-D3(BJ) relaxations of a neutral species, with its vibrations, and its single points in four functionals and with spin–orbit coupling, and its ions at that structure, its Hartree–Fock orbitals and its dipole in small fields, in PySCF (11 atoms): 1,850 s on 4 vCPUs (AMD EPYC).", "ωB97X-D3(BJ) single points of a neutral and its cation, with the neutral's Hartree–Fock orbitals and G0W0 levels, in PySCF (11 atoms): 128 s on 4 vCPUs (AMD EPYC)."]}